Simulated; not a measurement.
{"material": "amorphous SiO₂/largely crystalline HfO₂ with an oxide layer of 50% Rb and 50% Ta", "family": "dipole layers between amorphous silica and largely crystalline hafnia", "design": {"dopant": "Rb", "codopant": "Ta", "share": 50}, "added_cations_1e14_per_cm2": {"Rb": 3.63, "Ta": 3.63}, "method": "Learned potentials made this structure. NEP89 quenched the two films, and PET-MAD relaxed them, and then, with every mass set to 25 u, melted the middle of the stack at 5000 K, held it at 3200 K for 4.5 ps, cooled it to 1400 K in 9 ps and then to 100 K, and relaxed it. r²SCAN at 500 eV (PAW, Γ point, dipole correction) then relaxed it for up to 12 steps, towards 0.12 eV/Å. Atoms tagged 0 stayed where the potentials put them, and those tagged 2 moved as one body. The undoped stacks' and crystalline oxides' values were calculated beforehand in the DFT code, with the same PAW files. A threshold shift is the vacuum step of a blank, which is the same stack with a layer of HfO₂, less this stack's.", "check_against_measurements": "This method missed its check: for six elements, differences between mean shifts were 0.32 V off, where 0.25 was allowed and predicting no change gives 0.44. That supports a large change's direction, and not its size. The other quantities are unchecked. No measured shift was compared for Rb.", "limits": "There is no silicon channel, gate metal or fixed charge, and the layer was put at the interface by hand. The potentials have no explicit long-range electrostatics. PET-MAD's energies favour large dipoles more than r²SCAN's do, so it probably exaggerates differences between layers. The slab's free faces can set its gap. The melt's height is fixed by an assumed volume for each oxide, which the added thickness mostly repeats.", "note": "This is one small glass. Its step scatters from glass to glass by 0.6 to 1.2 V, depending on the layer, so only the mean of many is a prediction. A state's shares are as the DFT code divides it among the atoms, and another division would give other shares.", "zero_of_the_shifts": "The blank only adds HfO₂ to HfO₂, which should shift nothing, yet its vacuum step lies 0.26 ± 0.05 V from that of the stack with no layer, for an unknown cause. So the zero of these shifts is unsure by about that much, and those from the blank were mostly more negative than the measured ones.", "threshold_shift_of_all_cells_V": {"mean": -1.18, "standard_error": 0.084, "cells": 128, "mean_from_the_stack_with_no_layer": -0.916}, "r2SCAN": {"vacuum_step_hafnia_less_silica_eV": 1.384, "slab_gap_eV": 2.766, "highest_filled_state_shares": {"O": 0.95, "Si": 0.0, "Hf": 0.05, "Ta": 0.0, "Rb": 0.0}, "lowest_empty_state_shares": {"O": 0.71, "Si": 0.28, "Hf": 0.0, "Ta": 0.0, "Rb": 0.01}, "threshold_shift_V": -2.438, "largest_force_left_eV_per_angstrom": 0.118, "dopants": {"Rb": {"effective_coordination_number": 4.66, "oxygen_bond_angstrom": 2.848, "share_of_its_oxygens_on_Si": 0.07, "share_of_its_oxygens_on_Hf": 0.67}, "Ta": {"effective_coordination_number": 4.36, "oxygen_bond_angstrom": 1.906, "share_of_its_oxygens_on_Si": 0.0, "share_of_its_oxygens_on_Hf": 0.65}}, "Si_O_Si_bridges": 48, "oxygens_on_one_Si": 0, "O_O_bonds": 0}, "structure_from_the_learned_potentials": {"cell_angstrom": [10.5, 10.5, 30.0], "elements": "O Si O O O Si Si Si Si O O Si O O Si O O Si O O O Si O O O O O Si Si Si O O O O O Si O Si O Si O O O Si Si O O O Si Si O O Si O Si O O O O O O Si O O Si O O O O O O Si Hf O O Hf O Hf O Hf O O Hf O Hf O O O O O Hf Hf Hf O O Hf O O O Hf O Hf O Hf O O O O Hf Hf Hf Hf O Hf O O O Hf O O O O O Hf O Hf O O O O Hf O O O O Hf O O O O O Hf O O O Ta O Rb Ta O O Rb O O O Rb O Ta O O Rb Ta O O", "tags": "00010110100001111010110111100011010001011100000110011110100001100101011122221121112222111111222122112222111122111222211221212211111221112122221111111111111111111111", "positions_angstrom": [[9.705, 2.914, 5.423], [5.353, 4.503, 6.834], [2.316, 9.972, 5.948], [6.146, 3.724, 10.741], [0.91, 6.389, 7.764], [9.259, 6.28, 11.918], [5.291, 10.466, 11.803], [0.956, 6.766, 6.165], [1.656, 7.047, 11.783], [6.154, 0.969, 8.03], [7.594, 1.298, 5.862], [10.492, 2.656, 8.574], [0.578, 3.699, 7.478], [7.701, 8.644, 10.398], [4.947, 2.669, 11.018], [1.541, 7.256, 10.179], [2.212, 10.088, 10.339], [9.18, 1.547, 6.2], [5.313, 10.074, 10.226], [6.654, 5.392, 6.455], [1.097, 3.692, 11.839], [2.321, 9.906, 11.953], [1.204, 1.643, 8.952], [1.015, 0.194, 12.557], [8.157, 7.32, 12.602], [5.633, 1.544, 11.975], [9.146, 4.654, 12.182], [7.882, 5.614, 7.46], [3.874, 9.891, 6.485], [2.011, 6.292, 8.95], [0.199, 6.764, 12.439], [6.436, 6.287, 10.117], [5.508, 2.968, 6.317], [2.63, 5.8, 12.089], [10.183, 0.298, 5.85], [0.75, 9.684, 6.414], [4.953, 0.424, 5.782], [7.758, 7.181, 9.712], [9.308, 1.839, 7.799], [2.432, 4.41, 11.267], [10.167, 0.066, 10.283], [3.678, 3.462, 11.603], [0.666, 5.363, 5.342], [6.073, 1.426, 6.464], [3.725, 6.947, 6.647], [9.153, 5.271, 6.616], [5.13, 4.514, 8.455], [2.238, 4.833, 9.69], [10.039, 3.424, 11.511], [10.303, 4.247, 6.157], [4.221, 5.457, 6.19], [9.891, 3.351, 9.908], [1.017, 0.085, 9.353], [8.958, 9.898, 12.463], [6.316, 4.759, 9.534], [3.804, 10.355, 8.049], [9.614, 1.976, 12.14], [2.442, 7.147, 5.711], [4.506, 8.368, 6.41], [0.769, 9.697, 8.047], [0.193, 8.203, 5.948], [7.805, 8.839, 12.014], [6.386, 9.475, 12.517], [7.91, 7.113, 8.111], [4.909, 0.551, 8.999], [2.227, 8.375, 12.461], [7.689, 4.542, 8.682], [4.387, 1.923, 9.691], [3.37, 6.848, 8.243], [3.802, 10.327, 12.424], [9.097, 6.478, 10.328], [10.054, 0.435, 11.845], [0.906, 6.527, 24.22], [0.897, 2.525, 22.652], [0.905, 5.05, 22.836], [4.404, 1.273, 24.232], [3.942, 8.886, 18.843], [9.523, 10.038, 19.158], [2.655, 5.376, 24.652], [0.688, 2.168, 20.638], [3.671, 9.975, 15.441], [5.614, 1.134, 16.969], [6.153, 3.936, 23.126], [6.155, 0.125, 24.658], [0.902, 1.27, 24.232], [7.901, 10.304, 22.838], [6.171, 8.829, 21.071], [2.777, 3.728, 21.064], [2.87, 6.483, 20.544], [7.754, 3.462, 18.904], [2.465, 10.122, 19.294], [4.416, 2.207, 20.618], [7.904, 6.526, 24.222], [4.4, 7.774, 22.644], [0.904, 10.305, 22.83], [1.142, 2.531, 17.398], [2.652, 2.567, 24.606], [7.899, 2.526, 22.646], [8.007, 2.069, 15.764], [9.758, 4.958, 18.736], [6.156, 7.816, 24.6], [7.903, 1.275, 24.23], [4.404, 10.301, 22.843], [2.654, 3.934, 23.13], [0.631, 0.944, 18.736], [1.835, 1.596, 15.805], [2.618, 1.146, 20.644], [4.396, 5.683, 18.195], [6.153, 9.188, 23.128], [9.653, 9.191, 23.116], [7.78, 7.455, 20.539], [2.758, 4.835, 19.339], [1.055, 5.981, 18.962], [4.404, 6.521, 24.227], [2.647, 7.819, 24.597], [9.646, 2.57, 24.608], [7.899, 7.776, 22.637], [0.876, 7.4, 20.502], [2.642, 8.983, 21.054], [9.655, 5.381, 24.65], [4.403, 5.05, 22.837], [4.236, 2.813, 15.439], [9.654, 7.821, 24.587], [4.445, 7.863, 20.48], [4.4, 2.522, 22.647], [2.652, 9.187, 23.122], [5.955, 6.413, 20.383], [9.524, 0.993, 20.731], [3.123, 1.1, 18.018], [4.46, 3.421, 19.068], [6.116, 4.804, 19.138], [9.655, 0.126, 24.648], [6.154, 5.375, 24.651], [9.616, 3.571, 20.935], [9.591, 6.361, 20.47], [7.833, 2.19, 20.517], [2.649, 0.124, 24.651], [6.198, 3.742, 20.986], [7.903, 5.053, 22.835], [0.906, 7.775, 22.634], [6.15, 2.567, 24.601], [9.652, 3.938, 23.131], [6.09, 1.206, 20.458], [9.599, 8.871, 20.947], [6.195, 3.998, 17.04], [7.137, 2.134, 17.301], [9.796, 6.257, 17.096], [5.174, 7.989, 14.61], [8.514, 7.618, 17.315], [2.506, 4.094, 17.234], [7.81, 6.076, 18.663], [2.009, 7.436, 16.642], [4.162, 5.671, 15.29], [9.992, 3.556, 17.219], [7.47, 7.533, 15.873], [9.918, 0.301, 15.136], [1.063, 3.523, 19.236], [3.732, 1.082, 16.214], [7.924, 8.648, 18.951], [8.145, 0.998, 18.538], [8.232, 4.765, 15.117], [4.305, 4.4, 16.506], [9.58, 9.178, 17.174], [0.88, 8.85, 19.082]]}, "structure_after_r2SCAN": {"cell_angstrom": [10.5, 10.5, 30.0], "elements": "O Si O O O Si Si Si Si O O Si O O Si O O Si O O O Si O O O O O Si Si Si O O O O O Si O Si O Si O O O Si Si O O O Si Si O O Si O Si O O O O O O Si O O Si O O O O O O Si Hf O O Hf O Hf O Hf O O Hf O Hf O O O O O Hf Hf Hf O O Hf O O O Hf O Hf O Hf O O O O Hf Hf Hf Hf O Hf O O O Hf O O O O O Hf O Hf O O O O Hf O O O O Hf O O O O O Hf O O O Ta O Rb Ta O O Rb O O O Rb O Ta O O Rb Ta O O", "tags": "00010110100001111010110111100011010001011100000110011110100001100101011122221121112222111111222122112222111122111222211221212211111221112122221111111111111111111111", "positions_angstrom": [[9.705, 2.914, 5.423], [5.353, 4.503, 6.834], [2.316, 9.972, 5.948], [6.147, 3.704, 10.735], [0.91, 6.389, 7.764], [9.233, 6.267, 11.942], [5.258, 10.447, 11.825], [0.956, 6.766, 6.165], [1.64, 7.043, 11.783], [6.154, 0.969, 8.03], [7.594, 1.298, 5.862], [10.492, 2.656, 8.574], [0.578, 3.699, 7.478], [7.66, 8.634, 10.413], [4.946, 2.654, 11.028], [1.527, 7.246, 10.171], [2.183, 10.093, 10.355], [9.18, 1.547, 6.2], [5.301, 10.079, 10.232], [6.654, 5.392, 6.455], [1.088, 3.666, 11.794], [2.281, 9.918, 11.983], [1.204, 1.643, 8.952], [0.965, 0.183, 12.577], [8.136, 7.313, 12.617], [5.628, 1.526, 11.98], [9.135, 4.642, 12.174], [7.882, 5.614, 7.46], [3.874, 9.891, 6.485], [2.011, 6.292, 8.95], [0.182, 6.758, 12.425], [6.421, 6.279, 10.103], [5.508, 2.968, 6.317], [2.616, 5.793, 12.073], [10.183, 0.298, 5.85], [0.75, 9.684, 6.414], [4.953, 0.424, 5.782], [7.746, 7.179, 9.722], [9.308, 1.839, 7.799], [2.425, 4.401, 11.261], [10.136, 0.071, 10.293], [3.68, 3.462, 11.594], [0.666, 5.363, 5.342], [6.073, 1.426, 6.464], [3.725, 6.947, 6.647], [9.153, 5.271, 6.616], [5.13, 4.514, 8.455], [2.249, 4.83, 9.673], [10.019, 3.417, 11.509], [10.303, 4.247, 6.157], [4.221, 5.457, 6.19], [9.876, 3.352, 9.894], [0.989, 0.085, 9.375], [8.891, 9.902, 12.464], [6.315, 4.748, 9.542], [3.804, 10.355, 8.049], [9.571, 1.974, 12.122], [2.442, 7.147, 5.711], [4.506, 8.368, 6.41], [0.769, 9.697, 8.047], [0.193, 8.203, 5.948], [7.75, 8.817, 12.037], [6.32, 9.427, 12.543], [7.91, 7.113, 8.111], [4.909, 0.551, 8.999], [2.21, 8.375, 12.438], [7.689, 4.542, 8.682], [4.391, 1.923, 9.686], [3.37, 6.848, 8.243], [3.762, 10.362, 12.417], [9.072, 6.472, 10.346], [10.012, 0.427, 11.871], [0.34, 6.327, 24.729], [0.332, 2.325, 23.161], [0.34, 4.85, 23.345], [3.838, 1.073, 24.741], [3.383, 8.668, 19.326], [8.933, 9.804, 19.642], [2.089, 5.177, 25.161], [0.104, 1.915, 21.138], [3.095, 10.055, 15.432], [4.951, 0.946, 17.326], [5.587, 3.736, 23.635], [5.59, -0.075, 25.167], [0.336, 1.07, 24.74], [7.336, 10.104, 23.346], [5.621, 8.614, 21.567], [2.256, 3.547, 21.581], [2.328, 6.289, 21.027], [7.084, 3.143, 19.378], [1.898, 9.895, 19.735], [3.837, 2.024, 21.144], [7.338, 6.326, 24.731], [3.834, 7.574, 23.153], [0.338, 10.105, 23.339], [0.562, 2.313, 17.901], [2.086, 2.367, 25.115], [7.333, 2.327, 23.155], [7.445, 1.791, 16.271], [9.215, 4.693, 19.399], [5.59, 7.616, 25.109], [7.337, 1.075, 24.739], [3.839, 10.101, 23.352], [2.088, 3.735, 23.639], [0.015, 0.722, 19.227], [1.163, 1.531, 16.17], [2.06, 0.958, 21.043], [3.844, 5.463, 18.69], [5.588, 8.988, 23.637], [9.087, 8.991, 23.625], [7.206, 7.237, 21.062], [2.214, 4.618, 19.858], [0.48, 5.723, 19.551], [3.838, 6.321, 24.736], [2.082, 7.619, 25.106], [9.08, 2.371, 25.117], [7.334, 7.576, 23.146], [0.329, 7.213, 21.028], [2.064, 8.792, 21.54], [9.089, 5.182, 25.159], [3.837, 4.85, 23.346], [3.62, 2.732, 15.825], [9.088, 7.622, 25.096], [3.886, 7.672, 20.993], [3.834, 2.323, 23.156], [2.086, 8.987, 23.631], [5.381, 6.209, 20.839], [8.921, 0.786, 21.217], [2.43, 0.745, 18.28], [3.884, 3.173, 19.542], [5.552, 4.571, 19.63], [9.089, -0.073, 25.157], [5.588, 5.175, 25.159], [9.057, 3.386, 21.326], [9.029, 6.173, 21.02], [7.206, 1.935, 21.026], [2.083, -0.075, 25.16], [5.624, 3.529, 21.482], [7.337, 4.854, 23.344], [0.34, 7.576, 23.142], [5.585, 2.368, 25.11], [9.086, 3.738, 23.64], [5.482, 0.969, 20.983], [9.04, 8.683, 21.438], [5.601, 3.766, 17.492], [6.509, 1.863, 17.776], [9.3, 6.016, 17.646], [4.771, 8.012, 15.224], [8.004, 7.333, 17.811], [1.939, 3.911, 17.707], [7.29, 5.778, 19.189], [1.382, 7.137, 17.197], [3.606, 5.62, 15.826], [9.408, 3.324, 17.826], [7.034, 7.195, 16.309], [9.366, 0.023, 15.518], [0.59, 3.25, 19.75], [3.077, 0.996, 16.493], [7.379, 8.371, 19.431], [7.484, 0.699, 19.012], [7.909, 4.467, 15.676], [3.731, 4.281, 16.983], [9.028, 8.927, 17.639], [0.322, 8.614, 19.559]]}, "run_times": ["melt and quench of 2 cells with the learned potential PET-MAD, 64 runs (164 atoms): 2,657 to 6,683 s each on 4 vCPUs (AMD EPYC, Intel Xeon).", "r²SCAN relaxation, 128 runs (164 atoms): 102 to 1,099 s each on 16 vCPUs (AMD EPYC, Intel Xeon).", "HSE06 single point, 4 runs (164 atoms): 450 to 1,037 s each on 16 vCPUs (AMD EPYC, Intel Xeon)."]}